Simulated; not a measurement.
{"formula": "FePO4", "space_group": "Cmcm", "property": "core-level shift in X-ray photoemission", "of": {"line": "P 2p", "reference": "CoP, in space group 62"}, "method": {"name": "r²SCAN without a U or spin–orbit coupling, with a core electron taken out of one atom in a supercell of 96 atoms, and the valence electrons relaxed (ΔSCF). Our own script subtracts the reference crystal's result", "program": "VASP 6.6.1, with our DFT code and pydefect 0.10.1 for a charged supercell's images", "known_error": "Our only tests on magnets were ten lines of Fe, Co, Ni, NiO, Co₃Sn₂S₂, CuBi₂O₄ and VN (to which r²SCAN gives moments), of which divalent Cu's lay 1.5 eV below the measured one, and the others from 0.7 below to 0.4 above, while in ionic oxides without moments most lines were about 1 eV too high."}, "notes": ["The spins were started in the crystal's antiferromagnetic order, but without its U. The reference, CoP, is calculated with no moments allowed, so any shift includes what the moments themselves do.", "The hole leaves the supercell charged. The screening part includes a correction of +0.43 eV for its periodic images, with the electrons' permittivity of 4.3 to 5.2 that our DFT code gives in PBEsol+U.", "Where P is bonded to oxygen or fluorine, as here, its line is less sure than usual. In our tests on oxides, a second code's shifts differed from VASP's by 0.3 to 0.5 eV.", "Counted from the valence band's top, as the known error's measurements of such crystals are too, a shift tells as much of that top as of the atom's charge. Counted from the Fermi level, as most spectra are, the line would lie higher by up to that top's real distance from the conduction band. The top is r²SCAN's, whose error differs between kinds of state, so a small shift between two crystals with unlike tops may be the functional's.", "A positive shift is a higher binding energy than the reference's. The initial-state part is from the level's depth in the ground state, and the screening part is positive where the hole is screened less well than in the reference. Satellites, vibrations and surfaces are left out.", "The level's depth is from the crystal's own cell, and the screening part from two runs of the supercell with the same settings, with the hole and without. There the hole's atom is a species of its own, and the others may have softer PAW files.", "The reference was calculated at its measured structure.", "The remaining notes are on the crystal's structure and ground state.", "In our tests on oxides, the gap in r²SCAN with a U missed measured ones by 0.5 eV on average, and was about as often too wide as too narrow.", "r²SCAN+U can choose the wrong magnetic order, or give one to a crystal that really has none."], "caution": "The crystal's structure or ground state is in some doubt; see the notes after the results.", "values": {"binding_energy_from_the_valence_band_top_eV": 130.91, "binding_energy_shift_eV": 1.41, "initial_state_part_eV": -0.78, "screening_part_eV": 2.18, "counted_from": "the valence band's top", "reference_counted_from": "the Fermi level"}, "structure": {"cell": {"a": 5.233, "b": 7.805, "c": 6.363}, "sites": [["Fe", "4a", 0, 0, 0], ["P", "4c", 0, 0.3491, 0.25], ["O", "8f", 0, 0.2423, 0.0511], ["O", "8g", 0.2432, 0.4659, 0.25]], "relaxed_in": "r²SCAN+U (U = 2.5 eV on Fe)", "starting_structure": "a calculated one from the Materials Project"}, "ground_state": {"method": "r²SCAN+U", "program": "our DFT code", "energy_above_hull_meV_per_atom": 0, "magnetic_order": "antiferromagnetic"}, "notes_on_the_results": {"notes": ["The remaining notes are on the crystal's structure and ground state.", "In rougher runs, whose k-points may differ, another magnetic order has nearly the lowest one's energy, and a gap in r²SCAN+U that is about 0.3 eV narrower."]}, "run_times": {"this_property": ["Our DFT code, PBEsol+U DFPT permittivity and Born charges with their ground state (12 atoms, 144 k-points, 576-point k-mesh for the field's response in a reduced basis, spin-polarised): 2.8 min on 16 vCPUs (AMD EPYC).", "pydefect, image-charge correction: 2 s on 4 vCPUs (AMD EPYC).", "Its runs, timed or not, include those on its reference."]}}